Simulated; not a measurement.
{"formula": "Sr2AgO2F", "space_group": "R-3m", "property": "refractive index and optical absorption", "method": {"name": "r²SCAN by independent particles, moved to HSE06's gap, without excitons, local fields, phonons or spin–orbit coupling", "program": "dft", "known_error": "In our tests on 54 crystals with direct gaps over 1.2 eV, it missed the refractive index measured below the gap by 3% on average, while Abbe numbers were about a quarter too high, and absorption near the edge was often only half the measured."}, "notes": ["The onsets share the error of HSE06's gap. In our tests on 80 compounds of Cu or Ag, HSE06 missed the measured gap by 0.35 eV on average, and was usually too narrow.", "The remaining notes are on the crystal's structure and ground state.", "r²SCAN puts Cu's and Ag's filled d levels too high, so such a compound's gap is typically 0.8 to 1.5 eV too narrow, and can close."], "caution": "Some of these results are doubtful; see the notes after them.", "structure": {"cell": {"a": 3.905, "c": 26.203}, "sites": [["Ag", "3a", 0, 0, 0], ["Sr", "6c", 0, 0, 0.2283], ["O", "6c", 0, 0, 0.0778], ["F", "3b", 0, 0, 0.5]], "relaxed_in": "r²SCAN", "starting_structure": "a guess, made by putting other elements into a structure that a learned potential had relaxed, and scaling its cell"}, "values": {"refractive_index_at_long_wavelengths": 1.83, "electronic_permittivity": 3.35, "refractive_index_at_589_nm": 1.88, "refractive_index_at_589_nm_by_polarisation": {"across c": 1.9, "along c": 1.86}, "birefringence_at_long_wavelengths": 0.028, "birefringence_at_589_nm": 0.039, "abbe_number": 22, "onset_of_direct_absorption_at_1_per_μm_eV": 4.63, "onset_above_band_gap_eV": 0.77, "onset_of_direct_absorption_at_10_per_μm_eV": 4.67, "direct_absorption_at_589_nm_per_μm": 0, "efficiency_of_an_ideal_solar_cell_0.5_μm_thick_by_direct_absorption_percent": 0.0}, "ground_state": {"method": "r²SCAN", "program": "dft", "energy_above_hull_meV_per_atom": 84, "magnetic_order": "none"}, "notes_on_the_results": {"notes": ["Every transition is moved up by 1.04 eV, which makes the least direct gap 4.48 eV, as in HSE06. The band gap in HSE06 is 3.87 eV, and without phonons nothing is absorbed between the two.", "The transition across r²SCAN's least direct gap, at Γ, is forbidden or nearly so: its Kane energy 2|p|²/m is under 0.01 eV. The first transition at that point whose mean Kane energy is 1 eV or more lies 0.96 eV higher.", "The polarisations' onsets lie close together: their spread, from where one reaches 1 per μm to where all do, is 0.03 eV.", "Up to 11 eV, the mean ε₂, smoothed, has peaks of 5.6 at 5.2 eV, 3.3 at 6.6 eV, 3.2 at 8.7 eV and 2.4 at 10.3 eV.", "Spin–orbit coupling, which is left out, narrows the band gap by 0.06 eV, and may move the onsets by as much."]}, "run_times": {"this_property": ["HSE06 single point with band energies (6 atoms, 100 k-points, bands at 4 k-points): 19 s on 16 vCPUs (AMD EPYC).", "r²SCAN single point with independent-particle optics, 2 runs (6 atoms, 196 k-points): 5 s (1 k-point for the optics, 22 empty bands) and 1.8 min (34 empty bands) on 4 vCPUs (AMD EPYC).", "Together these used 13 vCPU-minutes."]}}